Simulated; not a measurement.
{"formula": "CaBe2P2", "space_group": "P-3m1", "property": "infrared spectrum", "method": {"name": "r²SCAN, from the harmonic vibrations at Γ and the Born charges", "program": "dft", "known_error": "In our tests of r²SCAN on 200 measured infrared and Raman lines of 41 crystals, half of the frequencies were within 1.6% and nine in ten within 7%, soft ones worst, but no intensity was compared with a measurement."}, "notes": ["By symmetry, the optical modes are 2A1g + 2Eg, seen in Raman spectra alone; and 2A2u + 2Eu, seen in infrared spectra alone.", "Only a few kinds of bond are examined in naming a mode's motion, so it may also stretch others.", "The lines are at their harmonic, transverse frequencies. Stability away from Γ wasn't calculated. Intensities are areas, averaged over directions and for a mole of the formula as it's written. A relative one has the largest as 100, and is null where symmetry forbids the line. Brackets give the direction of the field that is absorbed. Only the main shares of the kinetic energy are given."], "values": {"infrared_active_lines": 4, "strongest_line_cm-1": 465, "its_intensity_km_per_mol": 1773, "total_intensity_km_per_mol": 3286, "highest_polar_longitudinal_frequency_cm-1": 569, "lines": [{"frequency_cm-1": 153, "symmetry": "Eg", "relative_intensity": null, "raman_active": true, "kinetic_energy": "P 79%, Be 21%"}, {"frequency_cm-1": 205, "symmetry": "Eu (⊥ c)", "relative_intensity": 15, "raman_active": false, "kinetic_energy": "Ca 66%, P 24%"}, {"frequency_cm-1": 267, "symmetry": "A2u (∥ c)", "relative_intensity": 40, "raman_active": false, "kinetic_energy": "Ca 63%, P 36%"}, {"frequency_cm-1": 345, "symmetry": "A1g", "relative_intensity": null, "raman_active": true, "kinetic_energy": "P 86%"}, {"frequency_cm-1": 424, "symmetry": "A1g", "relative_intensity": null, "raman_active": true, "kinetic_energy": "Be 86%", "motion": "stretches Be–P"}, {"frequency_cm-1": 465, "symmetry": "Eu (⊥ c)", "relative_intensity": 100, "raman_active": false, "kinetic_energy": "Be 75%, P 25%", "motion": "stretches Be–P"}, {"frequency_cm-1": 480, "symmetry": "Eg", "relative_intensity": null, "raman_active": true, "kinetic_energy": "Be 79%, P 21%", "motion": "stretches Be–P"}, {"frequency_cm-1": 526, "symmetry": "A2u (∥ c)", "relative_intensity": 30, "raman_active": false, "kinetic_energy": "Be 85%", "motion": "stretches Be–P"}]}, "structure": {"cell": {"a": 3.742, "c": 6.604}, "sites": [["Ca", "1a", 0, 0, 0], ["Be", "2d", "1/3", "2/3", 0.3777], ["P", "2d", "1/3", "2/3", 0.7158]], "relaxed_in": "r²SCAN", "starting_structure": "a calculated one from the Materials Project"}, "ground_state": {"method": "r²SCAN", "program": "dft", "energy_above_hull_meV_per_atom": 0, "magnetic_order": "none"}, "notes_on_the_results": {"notes": ["The Born charges, as means over directions and each element's atoms, are 2.56 for Ca, 1.45 for Be and −2.73 for P. A line's dipole needn't follow from the mean Born charges, since their principal values run from 2.13 to 3.40 for Ca.", "The remaining notes are on the crystal's structure and ground state.", "At its size, the gap in r²SCAN is typically 20 to 40% too narrow, by our tests, and can be under half the real one."]}, "run_times": {"this_property": ["r²SCAN DFPT Γ-point phonons, permittivity and Born charges with their ground state (5 atoms, 196 k-points, 600-point k-mesh for the density and further k-points of its own for the field's response): 53 s on 4 vCPUs (Intel Xeon)."]}}